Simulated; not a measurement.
{"formula": "NaNpO2(CO3)", "space_group": "Pmn2_1", "property": "orbital make-up of the electronic states", "method": {"name": "r²SCAN+U (U = 1 eV on Np), with Löwdin's projections of the states", "program": "dft", "known_error": "We haven't tested it with a U on an f shell, and without a U another choice of orbitals often changes a share by 10 to 60% of itself, and typically moves a centre by 0.1 eV, or by 0.3 for an early metal's d and 0.7 for a metal's p."}, "notes": ["The DFT code projects the states on free atoms' orbitals, made orthogonal by Löwdin's method, and our own script averages over energy, so counts and shares are approximate.", "A shell's centre is the mean energy of the middle 80% of its filled states, over all its element's atoms, and its marks are the means around their 10% and 90% points. Its count includes its share of the bonds, so a formally empty shell has one too.", "What a shell has below the lowest energy that is counted, as in the 2s bands of N, O and F, is left out, so its count can be short.", "Energies are from the valence-band top, and states are counted down to −12 eV. A shell may have gaps between its marks, so its centre is a mean and needn't be a level. Weight in a distant band can pull a mark far out, and the centre too.", "The U lowers the filled states of the shell that it acts on and raises the empty ones, so these figures depend on its size.", "In reality the 5f states of Np are much changed by spin–orbit coupling and by correlation, which are left out, so their figures are only a rough guide.", "The shares of the highest filled and the lowest empty state are means over any states that are degenerate with them. Those within 0.3 eV can differ, since a flatter band nearby can outweigh that state.", "The rest of the states lies in shells that aren't named, such as most elements' outer s, or in no orbital, as between the atoms. Most metals' empty p shells aren't projected on, so their neighbours' counts and shares take in part of that weight.", "The d shell of Np is wide enough to take in part of the neighbours' states, so its weight in the filled states can be too high.", "The remaining notes are on the crystal's structure and ground state.", "The ground state's moments on neptunium are the spins alone, without the orbital moments that spin–orbit coupling brings. The real moments on neptunium, and their order, may be quite different, or they may vanish.", "r²SCAN+U can choose the wrong magnetic order, or give one to a crystal that really has none."], "caution": "The crystal's structure or ground state is in some doubt; see the notes after the results.", "structure": {"cell": {"a": 4.893, "b": 4.39, "c": 10.596}, "sites": [["Na", "2a", 0, 0.2779, 0], ["Np", "2a", 0, 0.7655, 0.255], ["C", "2a", 0, 0.8502, 0.7517], ["O", "2a", 0, 0.1386, 0.7799], ["O", "2a", 0, 0.7421, 0.4267], ["O", "2a", 0, 0.7796, 0.0817], ["O", "4b", 0.2321, 0.7233, 0.7381]], "relaxed_in": "r²SCAN+U (U = 1 eV on Np)", "starting_structure": "a calculated one from the Materials Project"}, "values": {"filled_shells": {"Np 6d": {"electrons_per_atom": 1.5, "centre_eV": -4.29, "lower_mark_eV": -7.9, "upper_mark_eV": -2.8}, "Np 5f": {"electrons_per_atom": 3.9, "centre_eV": -1.19, "lower_mark_eV": -3.2, "upper_mark_eV": -0.1}, "C 2p": {"electrons_per_atom": 1.4, "centre_eV": -7.27, "lower_mark_eV": -8.0, "upper_mark_eV": -6.6}, "O 2p": {"electrons_per_atom": 4.6, "centre_eV": -3.82, "lower_mark_eV": -7.8, "upper_mark_eV": -2.2}}, "shares_within_0.3_eV_of_the_valence_band_top_percent": {"Np 5f": 95, "O 2p": 4}, "shares_within_0.3_eV_of_the_conduction_band_bottom_percent": {"Np 5f": 98, "O 2p": 1}, "shares_of_the_highest_filled_state_percent": {"Np 5f": 87, "O 2p": 13}, "shares_of_the_lowest_empty_state_percent": {"Np 5f": 98, "O 2p": 1, "the rest": 1}, "other_spins_edge_below_the_valence_band_top_eV": 1.18, "other_spins_edge_above_the_conduction_band_bottom_eV": 0.26, "top_and_bottom_have_opposite_spins": false}, "ground_state": {"method": "r²SCAN+U", "program": "dft", "energy_above_hull_meV_per_atom": 0, "magnetic_order": "ferromagnetic", "kind_of_order_is_decided_in_this_method": false}, "notes_on_the_results": {"notes": ["The remaining notes are on the crystal's structure and ground state.", "The magnetic order is undecided, since the lowest states are too close to rank with confidence.", "The electrons with a U may settle in several states, and this is the lowest that a search found in this cell."]}, "run_times": {"this_property": ["r²SCAN+U single point with density of states (16 atoms, 90 k-points, 936-point k-mesh for the density of states, spin-polarised): 1.7 min on 16 vCPUs (AMD EPYC)."]}}